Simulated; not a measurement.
{"formula": "V5Mn4Ir", "space_group": "P4/mmm", "property": "Bader charges", "method": {"name": "r²SCAN, with Bader's analysis of the density", "program": "our DFT code", "known_error": "In our tests on over 100 crystals, our DFT code's and VASP's mean charges of an element differed by 0.01 e in the median, and by about 0.3 e at most, in perchlorates, where our DFT code's match a calculation with all the electrons."}, "notes": ["Sites are numbered by element in the order of the structure's list, and are given only where an element's atoms differ by 0.05 e or more.", "A Bader charge is not an oxidation state: in a salt it's usually smaller, and in an alloy it also counts how the atoms share the space.", "Our own script averages the atoms' charges, and gives any maximum of the density on a bond between two like atoms of a non-metal or metalloid to those atoms.", "Electrons between the atoms, as in an electride, count as an atom's unless the density has a maximum there.", "The values leave out spin–orbit coupling.", "The remaining notes are on the crystal's structure and ground state.", "r²SCAN can give a metal moments that are too large, or that the real one lacks, and can choose the wrong order.", "r²SCAN's large moments on V made several metals' volumes over 5% too large in our tests."], "values": {"mean_charges_e": {"V": 0.72, "Mn": -0.55, "Ir": -1.42}, "charges_of_unlike_sites_e": {"V1": 0.59, "V2": 0.6, "V3": 0.91, "Mn1": -0.57, "Mn2": -0.52}, "mean_basin_volumes_Å3": {"V": 11.1, "Mn": 14.7, "Ir": 20.0}}, "structure": {"cell": {"a": 2.97, "c": 15.245}, "sites": [["V", "1a", 0, 0, 0], ["V", "2g", 0, 0, 0.1977], ["V", "2g", 0, 0, 0.3943], ["Mn", "2h", 0.5, 0.5, 0.0985], ["Mn", "2h", 0.5, 0.5, 0.2949], ["Ir", "1d", 0.5, 0.5, 0.5]], "relaxed_in": "r²SCAN", "starting_structure": "a calculated one from the Alexandria database"}, "ground_state": {"method": "r²SCAN", "program": "our DFT code", "energy_above_hull_meV_per_atom": 61, "magnetic_order": "ferrimagnetic"}, "run_times": {"this_property": ["Our DFT code, r²SCAN single point with Bader charges (10 atoms, 676 k-points, spin-polarised): 1.8 min on 4 vCPUs (AMD EPYC)."]}}